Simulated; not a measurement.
{"formula": "La5Si5I3", "space_group": "C2/m", "property": "barrier to an atom's migration", "of": {"atom": "I", "mechanism": "vacancy", "path": "the easiest"}, "method": {"name": "r²SCAN+rVV10 in a supercell, on paths from nudged elastic bands in the learned potential PET-MAD", "program": "The DFT code, with UPET 0.3.1 and ASE 3.30 for the paths", "known_error": ""}, "notes": ["The barrier is the least energy, above the lowest form of one isolated vacancy, at which the hops that were found join into an endless path. The energy to make the vacancy, its binding to other defects, and zero-point motion are left out.", "The supercell has 78 atoms and repeats every 12.8 Å, with the crystal's lattice held. The vacancy is neutral, since the crystal is a metal.", "The potential's own figures and the size corrections come from structures that the learned potential PET-MAD relaxed and DFT didn't. The potential was trained on r²SCAN.", "Each energy has its own size correction, for the strain between the defect and its periodic copies, which the potential finds in a cell of 312 atoms.", "An element's sites are numbered in the order in which the structure lists them.", "The search follows a limited number of forms and hops, and can miss a lower path.", "Fixed settings of the search for hops, unless a run says otherwise: BFGS relaxes the defect's forms to 0.015 eV/Å or for 150 steps, whichever comes first. Each hop is first relaxed halfway along, in up to 5 of the roomiest ways past the atoms in between. Only hops that may bear on a barrier, and a few more, get a band, by one of those ways. Another way gets one only if its middle lies below that band's top, so a lower way can be missed. A band starts with 5 to 9 images between its ends, and has springs of 1 eV/Å² and the improved tangent. FIRE moves it to 0.3 eV/Å or for 25 steps, and then, with its top image climbing and looser limits for the others, to 0.04 eV/Å or for 80 steps. A band that passes a resting place is split there. A top image that hasn't settled is then moved on its own, by BFGS. A hop is given up if its ends relax to other places, if over 0.12 eV/Å is left on its top image, or if an atom jumps over 2.2 Å between images. In a larger cell BFGS relaxes each form and saddle to 0.01 eV/Å or for 110 steps, with a saddle kept from moving along its unstable mode, or along its band if none is found. It counts as lost there if its fastest atom's distance to one of its 4 nearest neighbours changes by over 0.3 Å. Any band still running 120 minutes into the search is stopped, and so is any relaxation at 180 minutes.", "Fixed settings of the denser bands in PET-MAD: up to 12 hops that still have no saddle, and may decide the easiest path or the barrier that was asked for, get such bands from two starts, and keep the lower. Those have 7 to 35 images between their ends, whatever number the run has set, and springs of 5 eV/Å². FIRE moves them whole for up to 250 steps, and only then do their top images climb, by BFGS. They are given up 220 minutes into the search, and in this potential the search's other two limits on time are 180 minutes longer than usual.", "Fixed settings of DFT's correction of a hop: it takes up to 10 quasi-Newton steps, which start from the potential's force constants and move no atom over 0.2 Å. They end once the next is predicted to change the energy by under 0.02 eV, or 0.06 after the last that is allowed, and that change is added. A saddle whose first forces reach 0.15 eV/Å (rms) is also tested by a step off it, if any step is left.", "The values leave out spin–orbit coupling."], "caution": "Some of these results are doubtful; see the notes after them.", "values": {"barrier_eV": 0.91, "path_crosses_the_crystal": "along b", "hops_calculated_in_DFT": [{"between": "I3 and I3", "length_Å": 4.27, "direction": "along b", "saddle_above_the_lowest_form_eV": 0.91}, {"between": "I1 and I3", "length_Å": 4.11, "saddle_above_the_lowest_form_eV": 1.01}], "energy_above_the_lowest_form_eV": {"I1": 0.0, "I3": 0.05, "I2": 0.2}, "neighbours_of_the_moving_atom": {"at_the_limiting_saddle": "3 La at 3.20 to 3.52 Å and 1 Si at 3.40 Å", "nearest_other_atom_there": "La at 3.77 Å", "nearest_La_there_had_they_not_moved": "3.08 to 3.55 Å", "nearest_La_when_it_is_on_its_lattice_site": "4 at 3.31 to 3.41 Å"}, "size_correction_in_the_barrier_eV": -0.02, "by_the_learned_potential_alone": {"barrier_eV": 0.78, "energies_along_the_limiting_hop_without_size_correction_eV": [0.0, 0.22, 0.56, 0.75, 0.8, 0.74, 0.55, 0.21, 0.0], "limiting_hop_bows_by_Å": 0.6}}, "structure": {"cell": {"a": 24.085, "b": 4.268, "c": 15.749, "beta": 110.39}, "sites": [["La", "4i", 0.0171, 0, 0.2904], ["La", "4i", 0.0859, 0, 0.5631], ["La", "4i", 0.1637, 0, 0.8344], ["La", "4i", 0.262, 0, 0.6705], ["La", "4i", 0.3386, 0, 0.9421], ["Si", "4i", 0.2407, 0, 0.1892], ["Si", "4i", 0.2502, 0, 0.039], ["Si", "4i", 0.3279, 0, 0.318], ["Si", "4i", 0.4244, 0, 0.2934], ["Si", "4i", 0.4915, 0, 0.5731], ["I", "4i", 0.0597, 0, 0.9338], ["I", "4i", 0.1728, 0, 0.437], ["I", "4i", 0.4093, 0, 0.7957]], "relaxed_in": "r²SCAN+rVV10", "starting_structure": "a calculated one from the Materials Project"}, "ground_state": {"method": "r²SCAN+rVV10", "program": "dft", "energy_above_hull_meV_per_atom": 0, "magnetic_order": "none"}, "notes_on_the_results": {"notes": ["As the potential relaxes it, without DFT, the vacancy is lowest at I3. It is 0.02 eV higher at I1 and 0.11 eV higher at I2.", "The potential's figures are counted from its own lowest form, which it puts 0.02 eV below the one that is lowest in r²SCAN+rVV10.", "For the lowest vacancy and the other forms, DFT's energy is that of a structure which the potential relaxed and DFT didn't, since DFT's forces on it were already small.", "On the potential's vacancy and saddle, r²SCAN+rVV10 found forces of 0.05 eV/Å (rms). Relaxing the saddle in r²SCAN+rVV10 moved atoms by up to 0.05 Å. That took 1 step for the saddle.", "Of 9 candidate hops, the potential has a finished band for 8. With no correction for the cell's size, it has the limiting hop's top at 0.80 eV. The lowest hops that this calculation left to the potential are one from I1 to I1, of 4.10 Å along [1 0 −1], with its top at 0.98 eV; one from I2 to I2, of 4.14 Å, at 1.03 eV; one from I1 to I1, of 4.27 Å along b, at 1.05 eV. Those with no finished band include one from I1 to I1, of 5.92 Å, whose roughly relaxed middle lies at 2.84 eV.", "By the potential alone, on structures that it relaxed and with its size corrections, joining hops into one network in the (2 0 −1) plane takes 0.25 eV more than its own easiest path.", "No barrier is given for all three directions, since I's sites don't join up in all three directions by hops of up to 6.3 Å, the longest that the search follows.", "In the supercell the potential has 0.80 eV for the saddle that limits its own easiest path, and on the same structures, with no atom moved, a second potential, PET-OMat, has 0.77 eV."]}, "run_times": {"this_property": ["The learned potential PET-MAD, relaxations and nudged elastic bands for a vacancy's hops, then single points of the smaller cell in PET-OMat (77 atoms, at least 8 paths, minima and saddles relaxed again with 311 atoms): 2.2 min on 16 vCPUs (Intel Xeon).", "The learned potential PET-MAD, finite-difference Hessian to precondition DFT's steps, 5 runs (77 atoms): 44 to 67 s each on 4 vCPUs, summing to 4.7 min.", "r²SCAN+rVV10 single point, 7 runs (77 atoms, 30 k-points): 2.4 to 5.0 min each on 16 vCPUs (Intel Xeon), summing to 24 min.", "Together these used 7.4 vCPU-hours."]}}